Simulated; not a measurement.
{"formula": "Mg3WO6", "space_group": "R-3", "property": "point defect", "of": {"defect": "interstitial H"}, "method": {"name": "r²SCAN supercell at one k-point, searched from several starting structures in PBEsol, corrected for its size, and set against HSE06's band edges", "program": "VASP 6.6.1, with our DFT code for the band edges and the permittivity, and pydefect 0.10.1 for the correction"}, "notes": ["Charges from +1 to −1 were calculated, in a supercell of 80 atoms whose images lie 10.2 Å apart. There, at one mean-value k-point, away from Γ, VASP relaxed twelve defect structures with PBEsol, and then, with r²SCAN, the best at each charge that the defect held. A relaxation stops, often at its first step in the second functional, once it is predicted to gain under 4 meV more in the first or 8 meV in the second, and that gain is counted. One that runs out of steps may have up to 50 meV left. The size correction (after Kumagai and Oba) uses a static permittivity of 15 to 22 by axis.", "Only its likeliest places were calculated, so a lower one may have been missed. Only the nearest neighbours are listed, so longer bonds may be left out. In such a compound of W, HSE06's gap may be too wide as well as too narrow, and the levels' depths err with it. The edges' error also passes into the formation energies of charged states, and of those with a shallow or localised carrier.", "The remaining notes are on the crystal's structure and ground state.", "In a wide-gap oxide of Ti, V, Nb, Ta, Mo or W, the gap in r²SCAN is typically 0 to 15% below the measured edge of absorption, by our tests.", "With spin–orbit coupling a gap in r²SCAN is usually too narrow, so it needn't be nearer the real one than the gap without."], "caution": "Some of these results are doubtful; see the notes after them.", "values": {"host_band_gap_eV": 4.81, "stable_charges": [1, 0, -1], "transition_levels": [{"charges": "+1/0", "above_valence_band_eV": 3.64, "below_conduction_band_eV": 1.17, "kind": "electron localised at the defect"}, {"charges": "0/-1", "above_valence_band_eV": null, "below_conduction_band_eV": null}], "formation_energy_with_fermi_level_at_valence_band_top_eV": {"+1": -2.27, "0": 1.37, "-1": 5.99}, "formation_energy_with_fermi_level_in_mid_gap_eV": 0.13, "growth_for_these_energies": {"favours_the_defect": "most", "chemical_potentials_from_elements_at_0_K_eV": {"H": -0.71}, "in_equilibrium_with": ["H₂ gas at 1000 K and 1 bar"]}, "unpaired_electrons": {"+1": 0, "0": 1, "-1": 0}, "capture_of_a_carrier": {"charge_before": 0, "captures": "hole", "zero_phonon_line_eV": 3.64, "relaxation_energy_eV": 1.12, "mean_phonon_energy_meV": 78, "huang_rhys_factor": 14.3, "classical_barrier_to_nonradiative_capture_eV": 1.41, "emission_peak_if_radiative_eV": 2.51, "emission_width_at_300_K_eV": 0.73}}, "structure": {"cell": {"a": 8.619, "c": 10.155}, "sites": [["Mg", "18f", 0.0423, 0.2698, 0.2075], ["W", "3a", 0, 0, 0], ["W", "3b", 0, 0, 0.5], ["O", "18f", 0.0211, 0.1862, 0.8859], ["O", "18f", 0.0248, 0.1979, 0.3974]], "relaxed_in": "r²SCAN", "starting_structure": "a calculated one from the Alexandria database"}, "ground_state": {"method": "r²SCAN", "program": "our DFT code", "energy_above_hull_meV_per_atom": 33, "magnetic_order": "none"}, "notes_on_the_results": {"notes": ["Aligned by the mean electrostatic potential, HSE06's valence-band top lies 0.76 eV below r²SCAN's, and its conduction-band bottom 0.40 eV above r²SCAN's, whose gap is 3.65 eV with the supercell's settings. These values leave out spin–orbit coupling, which narrows the ground state's gap by 0.10 eV. Unless it is said below, a deep level stays put while those edges move, so its depth changes by that edge's shift.", "At the level (+1/0) the electron is localised on a single W (one with 6 O neighbours). Its energy is taken from the orbital that it fills, in the distorted cell with that orbital empty, since r²SCAN would spread it out, and moves with the conduction-band bottom from r²SCAN to HSE06. The level (0/−1) isn't settled, since if the localised electron comes out too deep, it comes out too near the conduction band. The crossing (+1/−1) doesn't depend on that, and lies 4.13 eV above the valence-band top.", "At a charge of +1, it has 1 O at 0.98 Å. At a charge of −1, it has 1 W at 1.69 Å. At a charge of 0 the defect has the localised electron. 73% of its orbital is on one W, with 20% in all on three O nearby. The W's 6 bonds to O, of 1.81 to 2.20 Å, change by between −0.01 and +0.10 Å.", "At a charge of 0 the defect can capture a hole from the valence-band top, which frees 3.64 eV. The atoms then move, by 1.8 amu^½ Å in mass-weighted distance, and give 1.12 eV to phonons, so the emission peaks at 2.51 eV. Of that relaxation, 0.42 eV is the correction for the cell's size, mostly for the ions' polarisation beyond it. The motion and its forces are only those within the cell. By the forces that set off that motion, the phonons' mean energy is 78 meV, and so the Huang–Rhys factor is 14. That makes the band 0.70 eV wide at half its height in the cold, and 0.73 eV at 300 K. The two states' parabolas cross 1.4 eV up, which is the classical barrier to capture without light. Any error in HSE06's gap passes into these energies. Stiff modes rule the phonons' mean energy, so the Huang–Rhys factor is a lower bound. The hole is taken from its band's edge, though by this method it first traps itself in this crystal, by 1.02 eV, which would lower the zero-phonon line by as much. In our tests in GaN, this method's emission peaks were 0.15 to 0.9 eV too low.", "By this method an electron also traps itself in the perfect crystal, by 0.83 eV, so no more than the rest of its depth binds it to the defect.", "These numbers aren't settled, and are only for information. Counted from the valence-band top, the runs put the level (0/−1) at 4.62 eV.", "H₂ is taken as no richer than at 1000 K and 1 bar, and all else is at 0 K. Steam and hydrogen's other gaseous compounds are counted only as solids at 0 K, so in a crystal that hydrogen reduces easily the true formation energy is higher. With the Fermi level less than 2.27 eV above the valence-band top its energy is below zero, so it would form until it had pushed the Fermi level back."], "on_the_method": {"known_error": "This sort of defect wasn't checked systematically, but donors' levels deeper than 0.1 eV were 0.4 eV from measured ones on average, and anion vacancies' 0.6 eV; formation energies were 0.5 eV off for Schottky and Frenkel pairs, nearly all in halides, and a like calculation of neutral oxygen vacancies was 0.8 eV off."}}, "run_times": {"this_property": ["Our DFT code, r²SCAN single point (20 atoms, 54 k-points): 12 s on 4 vCPUs (AMD EPYC).", "Our DFT code, HSE06 single point with band energies (20 atoms, 3×3×3 k-mesh, bands at 5 k-points): 60 s on 16 vCPUs (AMD EPYC).", "Our DFT code, r²SCAN single point with band energies (20 atoms, 108 k-points, bands at 4 k-points): 12 s on 4 vCPUs (AMD EPYC).", "Our DFT code, r²SCAN DFPT Γ-point phonons, permittivity and Born charges with their ground state (20 atoms, 54 k-points, further k-points of its own for the field's response): 34 s on 16 vCPUs (AMD EPYC).", "pydefect, finite-size charge corrections, 19 runs: 2 to 4 s each on 4 vCPUs (Intel Xeon), summing to 43 s.", "Its runs, timed or not, include those on the perfect crystal, and any on an element, but not those behind its hull of competing phases."]}}